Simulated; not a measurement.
{"formula": "Ge0.881Ti0.119O2", "space_group": "P4_2/mnm", "property": "random alloy", "of": {"alloy": "Ge1-xTixO2", "x": 0.119}, "method": {"name": "r²SCAN on a special quasirandom cell of 126 atoms, at 0 K and without the entropy of mixing; the gap is HSE06's without spin–orbit coupling, self-consistent on one k-point, plus what a dense mesh adds in the end members, and with degenerate band edges averaged", "program": "The DFT code, and icet 4.0 for the arrangement", "known_error": "In our tests on 25 oxides of early transition metals to which it gave 2 to 4 eV, HSE06 missed the measured gap, mostly an edge of absorption, by 0.4 eV on average, and was usually too wide."}, "notes": ["In our tests two codes' mixing energies differed by up to 1.3 meV per atom, which here would be 0.04 eV in the interaction parameter.", "The distances are means over each shared site's 6 nearest atoms.", "The TiO₂ on the hull lies 14 meV per atom below its usual form, which is in space group P4_2/mnm (COD 9001681).", "Our list of phases has no other structure of this formula, so none was compared."], "caution": "Some of these results are doubtful; see the notes after them.", "structure": {"cell": {"a": 4.432, "c": 2.885}, "sites": [[{"Ge": 0.881, "Ti": 0.119}, "2a", 0, 0, 0], ["O", "4f", 0.3057, 0.3057, 0]], "relaxed_in": "r²SCAN", "starting_structure": "one between the relaxed GeO2 and TiO2, both begun in the structure of GeO2, which is a measured one from the Crystallography Open Database"}, "values": {"band_gap_eV": 3.83, "band_gap_with_spin_orbit_eV": 3.83, "gap_type": null, "bowing_at_this_x_eV": null, "end_members_gaps_in_this_structure_eV": {"GeO2": 3.74, "TiO2": 3.38}, "mixing_energy_meV_per_atom": 11.9, "interaction_parameter_eV_per_shared_site": 0.34, "formation_energy_eV_per_atom": -1.984, "density_g_per_cm3": 5.96, "volume_Å3_per_atom": 9.44, "volume_above_vegards_law_percent": 0.1, "mean_nearest_neighbour_distances_Å": {"Ge–O": 1.89, "Ti–O": 1.94}}, "ground_state": {"method": "r²SCAN", "program": "dft", "energy_above_hull_meV_per_atom": 14}, "notes_on_the_results": {"notes": ["The gap lies 0.1 eV above the line between the end members', and may be too wide by about as much, since so small a cell lacks the larger clusters that would narrow it.", "The conduction bottom has only 24% of its weight at Γ, unlike an end member's, so the gap counts as neither direct nor indirect. It may be narrower in a larger cell.", "The bowing has no value, since a band edge is unlike the end members'. Taken as they stand, the gaps would give −1.24 eV.", "By a learned potential, TiO2 would distort in this structure and gain 1 meV per atom. Its energy and volume leave that out, while the alloy's cell was free to distort, so the mixing energy may be too low, and the departure from Vegard's law may be the distortion's.", "The structure is the supercell's average, in GeO2's symmetry, and the atoms lie up to 0.08 Å from its sites. A learned potential took the relaxation's first steps, and DFT finished it.", "The formation energy is relative to diamond Ge, ω-Ti (lower in r²SCAN than its usual form) and O₂ molecules."]}, "run_times": {"this_property": ["r²SCAN single point, 7 runs (6 atoms): from 2 s (576 k-points) to 11 s (175 k-points, spin-polarised) on 4 vCPUs, summing to 41 s.", "r²SCAN relaxation, 4 runs (6 atoms): from 3 s (90 k-points, 2 steps) to 16 s (72 k-points, 7 steps) on 4 vCPUs (AMD EPYC), summing to 30 s.", "r²SCAN relaxation (126 atoms, 2×2×2 k-mesh, 6 steps): 10 min on 16 vCPUs (Intel Xeon).", "r²SCAN single point with band energies, 6 runs (6 atoms): from 1 s (160 k-points, bands at 3 k-points) to 5 s (160 k-points, bands at 118 k-points) on 4 vCPUs, summing to 19 s.", "r²SCAN single point with band energies (126 atoms, 1 k-point, bands at 1 k-point): 76 s on 16 vCPUs (Intel Xeon).", "The learned potential PET-MAD, first guess at the structure, which DFT may not use (6 atoms): 14 s on 4 vCPUs (Intel Xeon).", "The learned potential PET-MAD, relaxations of the shaken end members, with the choice of their supercell (126 atoms): 78 s on 4 vCPUs (Intel Xeon).", "HSE06 single point with band energies, 4 runs (6 atoms, bands at 4 k-points): from 18 s (200 k-points) to 26 s (21 k-points) on 16 vCPUs, summing to 87 s.", "icet and the learned potential PET-MAD, search for a special quasirandom structure, and its relaxation to start DFT from (126 atoms): 59 s on 4 vCPUs (AMD EPYC).", "r²SCAN+SOC single point with band energies, 2 runs (6 atoms, 21 k-points, bands at 4 k-points): 7 to 9 s each on 4 vCPUs (AMD EPYC).", "HSE06 single point with unfolded bands (126 atoms, 1 k-point, bands at 1 k-point): 13 min on 16 vCPUs (AMD EPYC).", "Together these used 7.1 vCPU-hours.", "Its runs, timed or not, include those on its pure end members."]}}